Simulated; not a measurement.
{"series": "Wet etching of Si(SiH₃)₃–Cl, with 6 further water molecules", "what_changes": "the etchant", "about": "These values are gathered from the members' own records, and the series may have further members that aren't given here. A pair of members is compared in the methods that have both. The methods disagree on it if two put it in opposite orders, each by more than any stated margin, and it's otherwise too close to tell if one is within that margin. Signs are counted likewise. A percentage is null where the mean size is within the margin. Agreement between methods doesn't show that they're right.", "quantities": [{"quantity": "the free-energy barrier at 25 °C, in kJ/mol, as the largest rise from the separate reactants, their complex or an intermediate", "methods_and_checks": ["Each cluster is a free molecule, whose name gives the bond that breaks after a dash, or as atoms 1 and 2 of its SMILES, and one step's rate isn't a film's etch rate. The functionals' values are def2-TZVPD single points by PySCF 2.15.1, in SMD water unless another continuum is named, on B3LYP-D4's structures, which a learned potential proposed, and with B3LYP-D4's vibrations. Any CCSD(T) is Psi4 1.11's DLPNO, with MP2's correction to the basis limit and ωB97M-V's solvation. The separate reactants are the cluster alone, and the etchant with its waters, each at 1 mol/L but for water, which is pure. Every method's barrier is along the path whose top is the lowest found by ωB97M-V, though it may start from a minimum beside that path, and every method's highest free energy is on that same path, which needn't be the lowest by the other methods. These calculations missed their check against measurements. ωB97M-V's barriers are 13 kJ/mol (17%) off on average for molecules in water, and order 49 of 53 clearly different pairs rightly, but its differences are about as far off as the measured ones are large. Against films' etch rates it's 27 kJ/mol (30%) off for Si, Ge and their compounds, and 44 (54%) too low for metals' oxides. It orders only 24 of 35 clear pairs of films rightly, and wrongly makes nitride faster than silica in dilute HF, and Ge slower than Si in H₂O₂.", {"for": ["OH⁻", "H₃O⁺ (hydrolysis)"], "about": "Water's own path also runs in such a bath, so a barrier above water's doesn't mean that this etchant slows the step."}, {"for": ["H₃O⁺ (hydrolysis)"], "about": "H₃O⁺ has to stay beside the bond, and one of its own few waters attacks, so its barrier is probably higher than in a bath. "}], "members": [{"member": "water", "note": "Direct.", "ωB97M-V": 31.7, "PBE0-D3(BJ)": 34.5, "r²SCAN-D4": 33.9, "LC-ωPBE-D3(BJ)": 31.1, "ωB97M-V in C-PCM": 41.3}, {"member": "OH⁻", "note": "Direct. Its record lists a doubt.", "ωB97M-V": 35.5, "PBE0-D3(BJ)": 35.7, "r²SCAN-D4": 34.4, "LC-ωPBE-D3(BJ)": 37.8, "ωB97M-V in C-PCM": 32.9}, {"member": "H₃O⁺ (hydrolysis)", "note": "Direct.", "PBE0-D3(BJ)": 51.6, "r²SCAN-D4": 48.9, "LC-ωPBE-D3(BJ)": 54.1, "ωB97M-V in C-PCM": 64.0}, {"member": "HF", "note": "Associative. Its record lists a doubt.", "ωB97M-V": 30.8, "PBE0-D3(BJ)": 38.5, "r²SCAN-D4": 35.3, "LC-ωPBE-D3(BJ)": 36.5, "ωB97M-V in C-PCM": 37.6}, {"member": "F⁻", "note": "Associative. Its record lists a doubt.", "ωB97M-V": 41.5, "PBE0-D3(BJ)": 42.2, "r²SCAN-D4": 38.8, "LC-ωPBE-D3(BJ)": 46.8, "ωB97M-V in C-PCM": 37.2}, {"member": "HF₂⁻", "note": "Associative. Its record lists a doubt.", "ωB97M-V": 44.8, "PBE0-D3(BJ)": 44.0, "r²SCAN-D4": 38.2, "LC-ωPBE-D3(BJ)": 44.2, "ωB97M-V in C-PCM": 52.4}]}, {"quantity": "the path's highest free energy above the separate reactants at 25 °C, in kJ/mol", "methods_and_checks": ["Each cluster is a free molecule, whose name gives the bond that breaks after a dash, or as atoms 1 and 2 of its SMILES, and one step's rate isn't a film's etch rate. The functionals' values are def2-TZVPD single points by PySCF 2.15.1, in SMD water unless another continuum is named, on B3LYP-D4's structures, which a learned potential proposed, and with B3LYP-D4's vibrations. Any CCSD(T) is Psi4 1.11's DLPNO, with MP2's correction to the basis limit and ωB97M-V's solvation. The separate reactants are the cluster alone, and the etchant with its waters, each at 1 mol/L but for water, which is pure. Every method's barrier is along the path whose top is the lowest found by ωB97M-V, though it may start from a minimum beside that path, and every method's highest free energy is on that same path, which needn't be the lowest by the other methods. These calculations missed their check against measurements. ωB97M-V's barriers are 13 kJ/mol (17%) off on average for molecules in water, and order 49 of 53 clearly different pairs rightly, but its differences are about as far off as the measured ones are large. Against films' etch rates it's 27 kJ/mol (30%) off for Si, Ge and their compounds, and 44 (54%) too low for metals' oxides. It orders only 24 of 35 clear pairs of films rightly, and wrongly makes nitride faster than silica in dilute HF, and Ge slower than Si in H₂O₂.", {"for": ["OH⁻", "H₃O⁺ (hydrolysis)"], "about": "Water's own path also runs in such a bath, so a barrier above water's doesn't mean that this etchant slows the step."}, {"for": ["H₃O⁺ (hydrolysis)"], "about": "H₃O⁺ has to stay beside the bond, and one of its own few waters attacks, so its barrier is probably higher than in a bath. "}], "members": [{"member": "water", "ωB97M-V": 31.7, "PBE0-D3(BJ)": 34.5, "r²SCAN-D4": 33.9, "LC-ωPBE-D3(BJ)": 31.1, "ωB97M-V in C-PCM": 41.3}, {"member": "OH⁻", "ωB97M-V": 35.5, "PBE0-D3(BJ)": 35.7, "r²SCAN-D4": 34.4, "LC-ωPBE-D3(BJ)": 37.8, "ωB97M-V in C-PCM": 32.9}, {"member": "H₃O⁺ (hydrolysis)", "PBE0-D3(BJ)": 51.6, "r²SCAN-D4": 48.9, "LC-ωPBE-D3(BJ)": 54.1, "ωB97M-V in C-PCM": 64.0}, {"member": "HF", "ωB97M-V": 30.8, "PBE0-D3(BJ)": 38.5, "r²SCAN-D4": 35.3, "LC-ωPBE-D3(BJ)": 36.5, "ωB97M-V in C-PCM": 37.6}, {"member": "F⁻", "ωB97M-V": 41.5, "PBE0-D3(BJ)": 42.2, "r²SCAN-D4": 38.8, "LC-ωPBE-D3(BJ)": 46.8, "ωB97M-V in C-PCM": 37.2}, {"member": "HF₂⁻", "ωB97M-V": 44.8, "PBE0-D3(BJ)": 44.0, "r²SCAN-D4": 38.2, "LC-ωPBE-D3(BJ)": 44.2, "ωB97M-V in C-PCM": 52.4}]}, {"quantity": "the free energy of the whole reaction with the neutral reagent, between separate molecules with no explicit water at 25 °C, in kJ/mol", "methods_and_checks": ["Each cluster is a free molecule, whose name gives the bond that breaks after a dash, or as atoms 1 and 2 of its SMILES, and one step's rate isn't a film's etch rate. The functionals' values are def2-TZVPD single points by PySCF 2.15.1, in SMD water unless another continuum is named, on B3LYP-D4's structures, which a learned potential proposed, and with B3LYP-D4's vibrations. Any CCSD(T) is Psi4 1.11's DLPNO, with MP2's correction to the basis limit and ωB97M-V's solvation. The separate reactants are the cluster alone, and the etchant with its waters, each at 1 mol/L but for water, which is pure.", "Against eight measured equilibria, ωB97M-V's net reactions are 28 kJ/mol (109%) too favourable for the four in which HF replaces a borate's OH, and 6 (47%) off on average for the rest.", {"for": ["HF"], "about": "Against the NBS tables (Wagman et al., J. Phys. Chem. Ref. Data 11, Suppl. 2, 1982), ωB97M-V in SMD hydrates a lone HF 14 kJ/mol (43%) too weakly, and a water 4 kJ/mol (16%) too strongly, which by itself makes the side with HF too high."}], "members": [{"member": "water", "ωB97M-V": 22.1, "PBE0-D3(BJ)": 27.0, "r²SCAN-D4": 20.6, "LC-ωPBE-D3(BJ)": 23.1, "CCSD(T)": 24.1, "ωB97M-V in C-PCM": 15.8}, {"member": "HF", "ωB97M-V": -9.4, "PBE0-D3(BJ)": -1.6, "r²SCAN-D4": -11.5, "LC-ωPBE-D3(BJ)": -6.6, "CCSD(T)": -6.7, "ωB97M-V in C-PCM": -12.8}], "agreement": {"margin": 4.0, "all methods": {"on_each_member's_sign": {"agree": 1, "disagree": 0, "too_close_to_tell": 1}, "on_each_pair's_order": {"agree": 1, "disagree": 0}}, "PBE0-D3(BJ) against ωB97M-V": {"on_each_member's_sign": {"agree": 1, "disagree": 0, "too_close_to_tell": 1}, "on_each_pair's_order": {"agree": 1, "disagree": 0}, "mean_difference": 6.35, "mean_absolute_difference_as_percent_of_the_mean_size": 40.3, "mean_absolute_difference_in_changes_between_members_as_percent_of_their_mean_size": 9.2}, "r²SCAN-D4 against ωB97M-V": {"on_each_member's_sign": {"agree": 2, "disagree": 0}, "on_each_pair's_order": {"agree": 1, "disagree": 0}, "mean_difference": -1.8, "mean_absolute_difference_as_percent_of_the_mean_size": 11.4, "mean_absolute_difference_in_changes_between_members_as_percent_of_their_mean_size": 1.9}, "LC-ωPBE-D3(BJ) against ωB97M-V": {"on_each_member's_sign": {"agree": 2, "disagree": 0}, "on_each_pair's_order": {"agree": 1, "disagree": 0}, "mean_difference": 1.9, "mean_absolute_difference_as_percent_of_the_mean_size": 12.1, "mean_absolute_difference_in_changes_between_members_as_percent_of_their_mean_size": 5.7}, "CCSD(T) against ωB97M-V": {"on_each_member's_sign": {"agree": 2, "disagree": 0}, "on_each_pair's_order": {"agree": 1, "disagree": 0}, "mean_difference": 2.35, "mean_absolute_difference_as_percent_of_the_mean_size": 14.9, "mean_absolute_difference_in_changes_between_members_as_percent_of_their_mean_size": 2.2}, "ωB97M-V in C-PCM against ωB97M-V": {"on_each_member's_sign": {"agree": 2, "disagree": 0}, "on_each_pair's_order": {"agree": 1, "disagree": 0}, "mean_difference": -4.85, "mean_absolute_difference_as_percent_of_the_mean_size": 30.8, "mean_absolute_difference_in_changes_between_members_as_percent_of_their_mean_size": 9.2}}}]}